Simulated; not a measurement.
{"formula": "KCr3Te3", "space_group": "P6_3/m", "property": "electric field gradients and quadrupole couplings", "method": {"name": "r²SCAN", "program": "dft", "known_error": "In our tests on 74 crystals, none a known magnet or with a U, 83 quadrupole couplings lay typically 10% from the measured ones, but small ones can be far off, and in four salts with nearly degenerate d orbitals Fe's Mössbauer splittings were mostly 1.6 to 3 times too large."}, "notes": ["The gradients are for atoms at rest. Vzz is the tensor's principal value of largest size. A coupling is the size of eQVzz/h, for the isotope's tabulated quadrupole moment Q (Stone, IAEA, INDC(NDS)-0833, 2021).", "Spin–orbit coupling is left out, which can move the gradients at and beside Te. In our tests it moved some heavy elements' by next to nothing, and Bi's in Bi₂Se₃ by over half.", "The gradients are those of the magnetic state, whose order, uneven filling of the orbitals or slight distortion can give a site a gradient or an asymmetry that the structure's symmetry forbids. Where it makes a site's atoms differ, the largest is given. An NQR line leaves out the hyperfine field of that order, which would split it.", "The remaining notes are on the crystal's structure and ground state.", "r²SCAN can choose the wrong magnetic order, or give one to a crystal that really has none.", "r²SCAN puts the magnetic metals Cr, Fe and Co too low in energy beside many of their compounds, so this crystal's energy above the hull may be too high."], "caution": "Some of these results are doubtful; see the notes after them.", "values": {"sites": {"K": {"Vzz_1e21_V_per_m2": 0.42, "asymmetry": 0.0, "Vzz_axis": "along c", "isotope": "39K", "quadrupole_coupling_size_MHz": 0.607, "highest_NQR_line_MHz": 0.303}, "Cr": {"Vzz_1e21_V_per_m2": 2.63, "asymmetry": 0.81, "isotope": "53Cr", "quadrupole_coupling_size_MHz": 9.54, "highest_NQR_line_MHz": 5.26}, "Te": {"Vzz_1e21_V_per_m2": -10.6, "asymmetry": 0.81}}}, "structure": {"cell": {"a": 9.682, "c": 4.739}, "sites": [["K", "2c", "1/3", "2/3", 0.25], ["Cr", "6h", 0.0385, 0.1983, 0.25], ["Te", "6h", 0.3563, 0.2883, 0.25]], "relaxed_in": "r²SCAN", "starting_structure": "a guess, made by putting other elements into another crystal's structure, and relaxing or resizing it with learned potentials"}, "ground_state": {"method": "r²SCAN", "program": "dft", "energy_above_hull_meV_per_atom": 19, "magnetic_order": "antiferromagnetic"}, "notes_on_the_results": {"notes": ["Where the asymmetry is near 1, Vzz's sign and axis say little.", "The remaining notes are on the crystal's structure and ground state.", "Without a U, the gap in r²SCAN of a compound with moments on an open d shell can be several times too narrow."]}, "run_times": {"this_property": ["r²SCAN single point with electric field gradients (14 atoms, 128 k-points, spin-polarised): 40 s on 16 vCPUs (Intel Xeon)."]}}